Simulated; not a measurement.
{"molecule": "ZrCp(NMe2)", "what": "How (cyclopentadienyl)(dimethylamido)zirconium ionises, takes up an electron and breaks into ions, in the gas", "formula": "C7H11NZr", "ligands": {"Cp": "cyclopentadienyl", "NMe2": "dimethylamido"}, "about": "Each species is calculated as one molecule in vacuum, in its lowest form found. Molecules are chosen to fill series, and some have never been made.", "series": ["The ions of MCp(NMe2), in the gas", "The ions of Zr(NMe2)X, in the gas", "The ions of ZrCpX, in the gas", "The ions of ZrCp₂₋ₙ(NMe2)ₙ, in the gas", "The ions of ZrCp(NMe2)ₙ, in the gas", "Ions by the loss of Cp from MCp(NMe2), in the gas", "Ions by the loss of X from Zr(NMe2)X, in the gas", "Ions by the loss of Cp from ZrCpX, in the gas", "Ions by the loss of Cp from ZrCp(NMe2)ₙ, in the gas", "Ions by the loss of NMe2 from MCp(NMe2), in the gas", "Ions by the loss of NMe2 from Zr(NMe2)X, in the gas", "Ions by the loss of X from ZrCpX, in the gas", "Ions by the loss of NMe2 from ZrCp(NMe2)ₙ, in the gas"], "method": {"program": "PySCF 2.15.1, with density fitting. Our own code converges most of its orbitals, by direct minimisation, moves the atoms, and does some of its sums in a faster order.", "structures": "Relaxed in ωB97X-D3(BJ) and def2-TZVP (def2-SVP on C and H past 12 atoms), with core potentials beyond Kr, and with diffuse s and p functions for an anion. Differences of its forces gave the harmonic vibrations. Hirshfeld's charges and spins rest on spherical, spin-restricted Hartree–Fock atoms in their ground configurations, with fractional fillings.", "search": "A neutral's shapes, conformers and spins were searched with the learned potential OrbMol-v2, and then with DFT. Each ion was relaxed in its likely spins, first in def2-SVP, from the neutral's structure, from forms that the potential proposed and, with up to 8 atoms, from stretched and bent ones. NMe2⁺ also started with a hydrogen moved on to the radical's N, O or S. An ion is given in the lowest form that any start reached, even if its bonds changed. Other isomers weren't searched for, and may lie lower.", "energies": "Differences of single points on those structures, with all electrons and scalar relativity (X2C), in x2c-TZVPPall with diffuse s, p and d functions (on H, x2c-TZVPall with a diffuse s). Each electronic state is the lowest found in ωB97X-D3(BJ), and the other methods start from it. Open shells are unrestricted, and so is a singlet where that was found to lower it. The main method is ωB97M-V, whose VV10 term is added after convergence, and B2GP-PLYP is a double hybrid. Each species has the spin that is lowest in ωB97M-V, unless all three other functionals put another lower. PBE0, and r²SCAN more so, tend to spread a hole or an extra electron too widely, which makes such ions too stable. An anion counts only if it holds its electron, in ωB97M-V and at its own structure, since the energy of one that doesn't depends on the basis.", "CCSD(T)": "On BHandHLYP's determinant of the same state, in x2c-QZVPPall with diffuse s to f functions (on H, x2c-TZVPPall with diffuse s and p). The empty orbitals are cut to the natural ones with fillings over about 10⁻⁴, and MP2 adds the rest. The valence is correlated, with the outer core of groups 1 to 12 and the filled d shell of groups 13 and 14. It isn't extrapolated to a complete basis.", "shared_terms": "Every method's value includes the same spin–orbit shift, from two-component X2C with Boettger's screening, in a split-valence basis, with 30% exact and 70% non-collinear Slater exchange, whose spin part is scaled where a transition metal's spin would otherwise change. In tests that scaling itself lowered a state by up to 0.14 eV (2% of an ionisation energy), and which states had it isn't recorded. The shift can also miss much of a degenerate level's lowering, which matters most in small radicals of heavy metals. Adiabatic values and thresholds are for 0 K, with the same unscaled zero-point energies. Vertical ones have none. An affinity is positive where the anion lies below the neutral.", "neutrals_whose_search_was_refined_in_PBE0-D3(BJ)_in_dft": ["Zr(NMe2)", "Cp", "NMe2"]}, "checks_against_measurements": ["On 24 measured vertical ionisation energies of transition metals' compounds (d⁰ and d¹⁰ halides and oxides, metallocenes and two carbonyls), ωB97M-V is off by a mean of 0.22 eV (2.3%), which passes the limit of 5% that was set beforehand, as do its trends. It had no case like this one, so this counts as unchecked.", "On 23 measured adiabatic ionisation energies of transition metals' compounds (small oxides, carbonyls, Cp compounds and three monofluorides), ωB97M-V is off by a mean of 0.22 eV (2.9%), which passes the limit of 5% that was set beforehand, as do its trends. It had no case like this one, so this counts as unchecked.", "On 36 measured adiabatic electron affinities of transition metals' compounds (mostly oxides and carbonyls, with only two halides), ωB97M-V is off by a mean of 0.20 eV (9.8%), which passes the limit of 12% that was set beforehand, as do its trends. It had no case like this one, so this counts as unchecked.", "On 14 measured vertical detachment energies (two thirds of them of metal halides' closed-shell anions), ωB97M-V is off by a mean of 0.13 eV (2.7%), but that is too few to judge. It gave no value for 1 more. Its mean signed error is -2.0%, and its largest is 0.22 eV. Its differences between related molecules are 17% off, and 5 of the 5 that are clearly not zero have the right sign. The other methods' mean errors are PBE0-D3(BJ) 11.1% on 14, r²SCAN-D4 15.0% on 14, B2GP-PLYP-D3(BJ) 5.4% on 14, CCSD(T) 1.2% on 14.", "On 16 measured thresholds of dissociative ionisation (of halomethanes, three hydrides and three carbonyls), ωB97M-V is off by a mean of 0.25 eV (2.1%), which passes the limit of 3% that was set beforehand, as do its trends. It had no case like this one, so this counts as unchecked.", "Vertical affinities and the other thresholds have no check of their own."], "check_of_the_search": "120 of these molecules, of up to 25 atoms, were drawn at random and calculated again from other starts, with twice the search. Of 63 main-group ones, 59 kept their ionisation energies and adiabatic affinity within 0.05 eV (about 0.5% of an ionisation energy), and in 1 a value changed by over 0.2 eV or only one search found the ion. Of 57 with a transition metal, 54 kept their ionisation energies and adiabatic affinity within 0.05 eV (about 0.5% of an ionisation energy), and in none a value changed by over 0.2 eV or only one search found the ion.", "check_in_a_second_code": "Psi4 1.11 repeated ωB97M-V's single points for 56 small molecules drawn at random, from its own first guess and with no search for the electronic state. Of 99 adiabatic ionisation energies and affinities, 88 agree within 0.02 eV (about 0.2% of an ionisation energy, or 1% of an affinity), and 9 differ by over 0.1 eV. In 8 of those Psi4's total energies are the higher, as they would be if it stopped in a higher state. The median difference is 0.3 meV. ", "doubts": ["Some of these results are doubtful; see the notes after them."], "ionisation": {"vertical_ionisation_energy": {"eV": {"ωB97M-V": 5.41, "PBE0-D3(BJ)": 5.53, "r²SCAN-D4": 5.63, "B2GP-PLYP-D3(BJ)": 5.49, "CCSD(T)": 5.58}, "agreement": "They agree on its sign, and span 0.22 eV (4% of ωB97M-V's).", "of_which_eV": {"spin–orbit": 0.0}}, "adiabatic_ionisation_energy": {"eV": {"ωB97M-V": 5.17, "PBE0-D3(BJ)": 5.19, "r²SCAN-D4": 5.22, "B2GP-PLYP-D3(BJ)": 5.16, "CCSD(T)": 5.21}, "agreement": "They agree on its sign, and span 0.06 eV (1% of ωB97M-V's).", "of_which_eV": {"zero-point": 0.07, "spin–orbit": 0.0}}, "the_ion's_relaxation_from_the_neutral's_structure_in_ωB97M-V_eV": -0.31, "the_orbital_that_is_emptied_in_ωB97M-V": {"percent_on": {"Zr 4d": 52, "Zr 5s": 41}, "rms_radius_Å": 1.9, "without_that_electron_it_is_a": "doublet"}}, "attachment": {"vertical_electron_affinity": {"eV": {"ωB97M-V": 0.07, "PBE0-D3(BJ)": 0.25, "r²SCAN-D4": 0.3, "B2GP-PLYP-D3(BJ)": 0.1}, "agreement": "They agree on its sign, and span 0.23 eV (329% of ωB97M-V's).", "no_value": {"CCSD(T)": "Its run crashed, or ran out of time or memory."}, "of_which_eV": {"spin–orbit": 0.0}}, "adiabatic_electron_affinity": {"eV": {"ωB97M-V": 0.22, "PBE0-D3(BJ)": 0.36, "r²SCAN-D4": 0.42, "B2GP-PLYP-D3(BJ)": 0.21, "CCSD(T)": 0.33}, "agreement": "They agree on its sign, and span 0.21 eV (95% of ωB97M-V's).", "of_which_eV": {"zero-point": 0.07, "spin–orbit": 0.0}}, "anion's_vertical_detachment_energy": {"eV": {"ωB97M-V": 0.23, "PBE0-D3(BJ)": 0.37, "r²SCAN-D4": 0.4, "B2GP-PLYP-D3(BJ)": 0.24, "CCSD(T)": 0.34}, "agreement": "They agree on its sign, and span 0.17 eV (74% of ωB97M-V's).", "of_which_eV": {"spin–orbit": 0.0}}, "the_ion's_relaxation_from_the_neutral's_structure_in_ωB97M-V_eV": -0.08, "the_extra_electron's_orbital_in_the_relaxed_anion_in_ωB97M-V": {"percent_on": {"Zr 4d": 67, "C 2p": 11, "Zr 5s": 9, "beyond the free atoms' filled and partly filled shells": 12}, "rms_radius_Å": 2.2, "without_that_electron_it_is_a": "triplet"}}, "breaking": {"a_threshold_is": "The least energy that an electron has to bring, for two parts at rest in their lowest forms. An ion can appear later than that, since no barrier or rate of breaking is calculated, and attachment happens only at the molecule's resonances, which aren't calculated either. A negative threshold means that the step gives out energy. To break a bond into neutrals or an ion pair, an electron usually has to excite the molecule first, which can take several eV more than the energy given. Only the breaks that are listed were calculated, and another, such as one within a ligand or the loss of H2 or HX, may need less.", "breaks": [{"parts": [{"species": "Zr(NMe2)", "name": "(dimethylamido)zirconium", "spins": {"Zr(NMe2)": "doublet", "Zr(NMe2)⁺": "triplet", "Zr(NMe2)⁻": "triplet"}, "in_ωB97M-V_eV": {"adiabatic ionisation energy, to Zr(NMe2)⁺ (rearranged)": 5.74, "adiabatic electron affinity": 0.42}, "notes": ["Zr(NMe2)⁺ has 1 new Zr–C contact at a bonding distance (2.59 Å) and 1 new Zr–H contact at a bonding distance (2.32 Å).", "In the search's def2-SVP, the lowest form with the neutral's bonds is a singlet 0.3 eV higher, which may not be a minimum."]}, {"species": "Cp", "name": "cyclopentadienyl radical", "spins": {"Cp": "doublet", "Cp⁺": "triplet", "Cp⁻": "singlet"}, "in_ωB97M-V_eV": {"adiabatic ionisation energy": 8.32, "adiabatic electron affinity": 1.78}}], "thresholds": [{"bond dissociation energy at 0 K": "ZrCp(NMe2) → Zr(NMe2) + Cp", "eV": {"ωB97M-V": 4.37, "PBE0-D3(BJ)": 4.58, "r²SCAN-D4": 4.48, "B2GP-PLYP-D3(BJ)": 4.57, "CCSD(T)": 4.41}, "agreement": "They agree on its sign, and span 0.21 eV (5% of ωB97M-V's).", "of_which_eV": {"zero-point": -0.14, "spin–orbit": -0.03}}, {"dissociative ionisation": "e⁻ + ZrCp(NMe2) → Zr(NMe2)⁺ (rearranged) + Cp + 2 e⁻", "eV": {"ωB97M-V": 10.11, "PBE0-D3(BJ)": 10.07, "r²SCAN-D4": 9.97, "B2GP-PLYP-D3(BJ)": 10.22, "CCSD(T)": 10.28}, "agreement": "They agree on its sign, and span 0.31 eV (3% of ωB97M-V's).", "of_which_eV": {"zero-point": -0.13, "spin–orbit": 0.0}, "dissociation_energy_of_ZrCp(NMe2)⁺_into_these_in_ωB97M-V_eV": 4.94}, {"dissociative ionisation": "e⁻ + ZrCp(NMe2) → Zr(NMe2) + Cp⁺ + 2 e⁻", "eV": {"ωB97M-V": 12.69, "PBE0-D3(BJ)": 12.82, "r²SCAN-D4": 12.68, "B2GP-PLYP-D3(BJ)": 12.75, "CCSD(T)": 12.8}, "agreement": "They agree on its sign, and span 0.14 eV (1% of ωB97M-V's).", "of_which_eV": {"zero-point": -0.06, "spin–orbit": -0.03}, "dissociation_energy_of_ZrCp(NMe2)⁺_into_these_in_ωB97M-V_eV": 7.52}, {"dissociative attachment": "e⁻ + ZrCp(NMe2) → Zr(NMe2)⁻ + Cp", "eV": {"ωB97M-V": 3.95, "PBE0-D3(BJ)": 4.01, "r²SCAN-D4": 3.9, "B2GP-PLYP-D3(BJ)": 4.24, "CCSD(T)": 3.99}, "agreement": "They agree on its sign, and span 0.34 eV (9% of ωB97M-V's).", "of_which_eV": {"zero-point": -0.18, "spin–orbit": 0.0}, "dissociation_energy_of_ZrCp(NMe2)⁻_into_these_in_ωB97M-V_eV": 4.17}, {"dissociative attachment": "e⁻ + ZrCp(NMe2) → Zr(NMe2) + Cp⁻", "eV": {"ωB97M-V": 2.59, "PBE0-D3(BJ)": 2.84, "r²SCAN-D4": 2.79, "B2GP-PLYP-D3(BJ)": 2.73, "CCSD(T)": 2.59}, "agreement": "They agree on its sign, and span 0.25 eV (10% of ωB97M-V's).", "of_which_eV": {"zero-point": -0.14, "spin–orbit": -0.03}, "dissociation_energy_of_ZrCp(NMe2)⁻_into_these_in_ωB97M-V_eV": 2.81}, {"ion pair": "e⁻ + ZrCp(NMe2) → Zr(NMe2)⁺ (rearranged) + Cp⁻ + e⁻", "eV": {"ωB97M-V": 8.33, "PBE0-D3(BJ)": 8.34, "r²SCAN-D4": 8.28, "B2GP-PLYP-D3(BJ)": 8.39, "CCSD(T)": 8.47}, "agreement": "They agree on its sign, and span 0.19 eV (2% of ωB97M-V's).", "of_which_eV": {"zero-point": -0.13, "spin–orbit": 0.0}}]}, {"parts": [{"species": "ZrCp", "name": "(cyclopentadienyl)zirconium", "spins": {"ZrCp": "quartet", "ZrCp⁺": "triplet", "ZrCp⁻": "triplet"}, "in_ωB97M-V_eV": {"adiabatic ionisation energy": 5.34, "adiabatic electron affinity": 0.64}}, {"species": "NMe2", "name": "dimethylaminyl radical", "spins": {"NMe2": "doublet", "NMe2⁺": "singlet", "NMe2⁻": "singlet"}, "in_ωB97M-V_eV": {"adiabatic ionisation energy, to NMe2⁺ (rearranged)": 5.76, "adiabatic electron affinity": 0.47}, "notes": ["NMe2⁺ has 1 stretched or broken C–H bond (1.97 Å) and 1 new N–H contact at a bonding distance (1.02 Å).", "In the search's def2-SVP, the lowest form with the neutral's bonds is a triplet 3.2 eV higher, which may not be a minimum."]}], "thresholds": [{"bond dissociation energy at 0 K": "ZrCp(NMe2) → ZrCp + NMe2", "eV": {"ωB97M-V": 3.81, "PBE0-D3(BJ)": 3.64, "r²SCAN-D4": 3.6, "B2GP-PLYP-D3(BJ)": 4.02, "CCSD(T)": 4.0}, "agreement": "They agree on its sign, and span 0.42 eV (11% of ωB97M-V's).", "of_which_eV": {"zero-point": -0.11, "spin–orbit": 0.0}}, {"dissociative ionisation": "e⁻ + ZrCp(NMe2) → ZrCp⁺ + NMe2 + 2 e⁻", "eV": {"ωB97M-V": 9.16, "PBE0-D3(BJ)": 9.12, "r²SCAN-D4": 9.1, "B2GP-PLYP-D3(BJ)": 9.34, "CCSD(T)": 9.44}, "agreement": "They agree on its sign, and span 0.34 eV (4% of ωB97M-V's).", "of_which_eV": {"zero-point": -0.09, "spin–orbit": 0.0}, "dissociation_energy_of_ZrCp(NMe2)⁺_into_these_in_ωB97M-V_eV": 3.99}, {"dissociative ionisation": "e⁻ + ZrCp(NMe2) → ZrCp + NMe2⁺ (rearranged) + 2 e⁻", "eV": {"ωB97M-V": 9.57, "PBE0-D3(BJ)": 9.53, "r²SCAN-D4": 9.6, "B2GP-PLYP-D3(BJ)": 9.75, "CCSD(T)": 9.74}, "agreement": "They agree on its sign, and span 0.22 eV (2% of ωB97M-V's).", "of_which_eV": {"zero-point": 0.04, "spin–orbit": 0.0}, "dissociation_energy_of_ZrCp(NMe2)⁺_into_these_in_ωB97M-V_eV": 4.4}, {"dissociative attachment": "e⁻ + ZrCp(NMe2) → ZrCp⁻ + NMe2", "eV": {"ωB97M-V": 3.17, "PBE0-D3(BJ)": 3.03, "r²SCAN-D4": 2.96, "B2GP-PLYP-D3(BJ)": 3.34, "CCSD(T)": 3.12}, "agreement": "They agree on its sign, and span 0.38 eV (12% of ωB97M-V's).", "of_which_eV": {"zero-point": -0.13, "spin–orbit": 0.0}, "dissociation_energy_of_ZrCp(NMe2)⁻_into_these_in_ωB97M-V_eV": 3.39}, {"dissociative attachment": "e⁻ + ZrCp(NMe2) → ZrCp + NMe2⁻", "eV": {"ωB97M-V": 3.35, "PBE0-D3(BJ)": 3.24, "r²SCAN-D4": 3.2, "B2GP-PLYP-D3(BJ)": 3.55, "CCSD(T)": 3.49}, "agreement": "They agree on its sign, and span 0.35 eV (10% of ωB97M-V's).", "of_which_eV": {"zero-point": -0.19, "spin–orbit": 0.0}, "dissociation_energy_of_ZrCp(NMe2)⁻_into_these_in_ωB97M-V_eV": 3.56}, {"ion pair": "e⁻ + ZrCp(NMe2) → ZrCp⁺ + NMe2⁻ + e⁻", "eV": {"ωB97M-V": 8.69, "PBE0-D3(BJ)": 8.72, "r²SCAN-D4": 8.7, "B2GP-PLYP-D3(BJ)": 8.88, "CCSD(T)": 8.93}, "agreement": "They agree on its sign, and span 0.24 eV (3% of ωB97M-V's).", "of_which_eV": {"zero-point": -0.17, "spin–orbit": 0.0}}]}], "notes": ["In ωB97M-V the lowest dissociative ionisation here is e⁻ + ZrCp(NMe2) → ZrCp⁺ + NMe2 + 2 e⁻, at 9.16 eV. It's the lowest in the other methods too.", "In ωB97M-V the lowest dissociative attachment here is e⁻ + ZrCp(NMe2) → Zr(NMe2) + Cp⁻, at 2.59 eV. It's the lowest in the other methods too."]}, "structures": [{"species": "ZrCp(NMe2)", "spin": "triplet", "⟨S²⟩_in_ωB97M-V": 2.0, "spins_relaxed": ["singlet", "triplet"], "electronic_energies_of_other_low_spins_over_this_one_eV": {"singlet": {"ωB97M-V": 0.09, "PBE0-D3(BJ)": 0.14, "r²SCAN-D4": 0.14, "B2GP-PLYP-D3(BJ)": 0.12, "note": "This is a mixture of spins (⟨S²⟩ is 0.96 in ωB97M-V), so the pure singlet's gap may differ much. It's probably about twice as large."}}, "starts_relaxed": {"by the learned potential": 66, "by DFT": 3}, "in_ωB97X-D3(BJ)": {"parts": [{"part": "Zr", "count": 1, "Hirshfeld_charge_e": 0.32, "Hirshfeld_spin": 1.67}, {"part": "Cp", "count": 1, "distances_Å": {"Zr–C": [2.405, 2.464, 2.47, 2.572, 2.578]}, "Hirshfeld_charge_e": -0.14, "Hirshfeld_spin": 0.24}, {"part": "NMe2", "count": 1, "distances_Å": {"Zr–N": 2.049}, "Hirshfeld_charge_e": -0.18, "Hirshfeld_spin": 0.1}], "angles_degrees": {"Cp–Zr–N": [154]}, "zero_point_energy_eV": 4.499, "atoms_Å": "Zr 0.000 0.000 0.000; C -2.452 0.728 -0.329; C -1.803 1.809 0.303; C -0.770 2.274 -0.555; C -0.787 1.469 -1.734; C -1.828 0.501 -1.585; H -3.280 0.152 0.085; H -2.050 2.215 1.285; H -0.118 3.128 -0.370; H -0.161 1.609 -2.616; H -2.131 -0.236 -2.328; C 2.078 -0.952 1.495; N 1.870 -0.835 0.064; C 2.999 -1.278 -0.715; H 2.200 -1.998 1.839; H 2.947 -0.366 1.856; H 1.191 -0.557 2.055; H 2.789 -1.150 -1.788; H 3.917 -0.702 -0.477; H 3.230 -2.348 -0.541"}}, {"species": "ZrCp(NMe2)⁺", "spin": "doublet", "⟨S²⟩_in_ωB97M-V": 0.75, "spins_relaxed": ["doublet", "quartet"], "starts_relaxed": {"by the learned potential": 48, "by DFT": 6}, "in_ωB97X-D3(BJ)": {"parts": [{"part": "Zr", "count": 1, "Hirshfeld_charge_e": 0.73, "Hirshfeld_spin": 0.88}, {"part": "Cp", "count": 1, "distances_Å": {"Zr–C": [2.416, 2.423, 2.426, 2.433, 2.434]}, "Hirshfeld_charge_e": 0.17, "Hirshfeld_spin": 0.11}, {"part": "NMe2", "count": 1, "distances_Å": {"Zr–N": 1.963}, "Hirshfeld_charge_e": 0.1, "Hirshfeld_spin": 0.01}], "angles_degrees": {"Cp–Zr–N": [110]}, "zero_point_energy_eV": 4.565, "atoms_Å": "Zr 0.000 0.000 0.000; C 2.411 -0.226 -0.238; C 2.174 0.698 0.813; C 1.544 1.842 0.243; C 1.389 1.620 -1.155; C 1.928 0.340 -1.447; H 2.880 -1.204 -0.128; H 2.463 0.569 1.857; H 1.248 2.744 0.784; H 0.972 2.320 -1.880; H 1.958 -0.125 -2.433; C 0.564 -2.844 -1.535; N -0.100 -1.796 -0.785; C -1.459 -2.125 -0.372; H 0.011 -3.077 -2.461; H 0.642 -3.768 -0.937; H 1.577 -2.521 -1.809; H -2.142 -2.283 -1.223; H -1.504 -2.994 0.306; H -1.921 -1.279 0.216"}}, {"species": "ZrCp(NMe2)⁻", "spin": "quartet", "⟨S²⟩_in_ωB97M-V": 3.76, "spins_relaxed": ["doublet", "quartet"], "electronic_energies_of_other_low_spins_over_this_one_eV": {"doublet": {"ωB97M-V": -0.14, "PBE0-D3(BJ)": 0.07, "r²SCAN-D4": 0.05, "B2GP-PLYP-D3(BJ)": 0.03}}, "starts_relaxed": {"by the learned potential": 48, "by DFT": 6}, "in_ωB97X-D3(BJ)": {"parts": [{"part": "Zr", "count": 1, "Hirshfeld_charge_e": -0.06, "Hirshfeld_spin": 2.32}, {"part": "Cp", "count": 1, "distances_Å": {"Zr–C": [2.423, 2.423, 2.488, 2.488, 2.542]}, "Hirshfeld_charge_e": -0.54, "Hirshfeld_spin": 0.55}, {"part": "NMe2", "count": 1, "distances_Å": {"Zr–N": 2.129}, "Hirshfeld_charge_e": -0.4, "Hirshfeld_spin": 0.13}], "angles_degrees": {"Cp–Zr–N": [144]}, "zero_point_energy_eV": 4.427, "atoms_Å": "Zr 0.000 0.000 0.000; C -2.306 0.962 -0.467; C -1.643 1.810 0.464; C -0.496 2.365 -0.186; C -0.446 1.837 -1.515; C -1.563 0.959 -1.681; H -3.203 0.376 -0.267; H -1.972 2.028 1.480; H 0.201 3.084 0.248; H 0.297 2.079 -2.277; H -1.822 0.414 -2.589; C 2.764 -0.351 1.513; N 2.030 -0.571 0.294; C 2.846 -1.212 -0.704; H 3.150 -1.298 1.958; H 3.649 0.313 1.366; H 2.120 0.126 2.273; H 2.265 -1.387 -1.627; H 3.737 -0.602 -0.986; H 3.235 -2.202 -0.369"}}], "notes_on_the_results": {"doubts": ["The methods disagree on the spin of ZrCp(NMe2)⁻: the doublet is lower in ωB97M-V, by up to 0.14 eV. The relaxed ZrCp(NMe2)⁻ is taken as the quartet in every method.", "The methods disagree on the spin of Zr(NMe2): the quartet is lower in r²SCAN-D4, by up to 0.06 eV. The relaxed Zr(NMe2) is taken as the doublet in every method.", "In the reference determinant of B2GP-PLYP-D3(BJ), Zr(NMe2)⁻ is a mixture of spins (⟨S²⟩ is 2.20, against 2.00 for a pure triplet), which makes B2GP-PLYP-D3(BJ) less sure.", "The doublet of ZrCp lies too close to its quartet to be sure of its spin.", "In ωB97M-V, ZrCp⁻ is a mixture of spins (⟨S²⟩ is 2.20, against 2.00 for a pure triplet), and no energy is corrected for that."]}, "run_times": ["search over shapes, conformers and spins, with the learned potential OrbMol-v2, 2 runs (11 to 20 atoms): 45 to 199 s each on 4 vCPUs (AMD EPYC).", "ωB97X-D3(BJ) relaxations of a neutral species, with its vibrations, and its single points in four functionals and with spin–orbit coupling, and its ions at that structure, its Hartree–Fock orbitals and its dipole in small fields, in PySCF, 2 runs (11 to 20 atoms): 787 to 3,696 s each on 8 vCPUs (AMD EPYC, Intel Xeon).", "CCSD(T) in a quadruple-zeta basis, in PySCF, with no result as it ran out of memory, 3 runs: 3,066 to 9,050 s each on 32 vCPUs (AMD EPYC, Intel Xeon).", "CCSD(T) in a quadruple-zeta basis, in PySCF, 2 runs (20 atoms): 13,515 to 16,011 s each on 60 vCPUs (Intel Xeon).", "CCSD(T) in a quadruple-zeta basis, in PySCF, 3 runs (20 atoms): 8,343 to 16,081 s each on 32 vCPUs (AMD EPYC, Intel Xeon).", "CCSD(T) in a quadruple-zeta basis, in PySCF, with no result as it passed its time limit: 21,604 s on 60 vCPUs (AMD EPYC).", "search over the ions' shapes, conformers and spins, with the learned potential OrbMol-v2, 5 runs (9 to 20 atoms): 28 to 138 s each on 4 vCPUs (AMD EPYC, Intel Xeon).", "ωB97X-D3(BJ) relaxations of a cation, with its vibrations, and its single points in four functionals and with spin–orbit coupling, in PySCF, 2 runs (11 to 20 atoms): 1,090 to 1,884 s each on 8 vCPUs (AMD EPYC, Intel Xeon).", "ωB97X-D3(BJ) relaxations of an anion, with its vibrations, and its single points in four functionals and with spin–orbit coupling, in PySCF, 2 runs (11 to 20 atoms): 2,088 to 3,177 s each on 8 vCPUs (AMD EPYC, Intel Xeon).", "ωB97X-D3(BJ) relaxations of a neutral species, with its vibrations, and its single points in four functionals and with spin–orbit coupling, and its ions at that structure, its Hartree–Fock orbitals and its dipole in small fields, in PySCF, 3 runs (9 to 10 atoms): 333 to 2,274 s each on 4 vCPUs (AMD EPYC).", "CCSD(T) in a quadruple-zeta basis, in PySCF, 9 runs (10 atoms): 145 to 1,336 s each on 8 vCPUs (AMD EPYC, Intel Xeon).", "ωB97X-D3(BJ) relaxations of a cation, with its vibrations, and its single points in four functionals and with spin–orbit coupling, in PySCF, 3 runs (9 to 10 atoms): 185 to 1,195 s each on 4 vCPUs (AMD EPYC, Intel Xeon).", "ωB97X-D3(BJ) relaxations of an anion, with its vibrations, and its single points in four functionals and with spin–orbit coupling, in PySCF, 3 runs (9 to 10 atoms): 236 to 1,957 s each on 4 vCPUs (AMD EPYC).", "CCSD(T) in a quadruple-zeta basis, in PySCF, 6 runs (11 atoms): 1,392 to 2,145 s each on 16 vCPUs (AMD EPYC).", "CCSD(T) in a quadruple-zeta basis, in PySCF, 3 runs (9 atoms): 47 to 250 s each on 4 vCPUs (AMD EPYC, Intel Xeon)."]}